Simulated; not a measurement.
{"property": "XPS core-level shifts at a defect", "host": "monoclinic ZrO₂", "formula": "ZrO2", "space_group": "P2_1/c", "defect": "Al on a site of Zr next to Ga on a site of Zr", "symbol": "Al_Zr–Ga_Zr(-2)", "charge": -2, "series": ["Core-level shifts of Al in monoclinic ZrO₂", "Core-level shifts of Ga in monoclinic ZrO₂", "Core-level shifts of the host's atoms around a guest on a site of Zr next to Ga on a site of Zr in monoclinic ZrO₂"], "method": "Every value is calculated by DFT, and not measured, in the plane-wave PAW program VASP 6.6.1. The cell has 144 sites, on a lattice from r²SCAN in our DFT code, with one mean-value k-point, a cutoff of 410 eV, a finer grid for the density than usual and the PAW files Al_GW, Ga_d_GW, O and Zr_sv. The start is the lowest state of this charge in an earlier search of many sites, shapes and spins, in r²SCAN and HSE06. Its relaxation is in the meta-GGA r²SCAN, as a closed shell. That state's bonds, charges and core levels are used to choose at most three atoms, within 5.5 Å of the defect. On that structure, r²SCAN, the screened hybrid HSE06 and the GGA PBEsol give each one's binding energy as the difference of two total energies (ΔSCF), without and with a whole core hole. Its electron leaves the cell, the valence electrons relax, and the atoms and the other core electrons are held. The hole has no spin, and there is no spin–orbit coupling. Such an energy holds a constant of the PAW file, so only its shift is given, from a reference in the same supercell. Our own code aligns each cell with the perfect one by its far atoms' core levels, and takes out the potential of a charged defect's images, as Kumagai and Oba's point charges (Phys. Rev. B 89, 195205) in the crystal's calculated static permittivity. Bader charges are from critic2, with the smooth valence density summed in the whole density's basins, so they can differ from all-electron ones. The warm-ups start from neutral atoms' density, which in a charged cell draws a harmless warning from VASP's mixer (BRMIX).", "definitions": "A positive shift is to a higher binding energy. It's that between two peaks of one sample, with one Fermi level, in the limit of few defects. A defect that moves the Fermi level also moves all the peaks together, which isn't counted. A charged defect's own potential is counted, with no screening by free carriers or by a nearby defect of the other sign. The initial-state part is from the Kohn–Sham core level in the ground state, and the screening part is the rest, which is negative where the electrons screen the hole better than at the reference. The final state is the one that an SCF with a closed shell reached, and there are no satellites, widths or intensities. Few atoms lie beside a dilute defect, so a shift doesn't show that its peak could be seen. A small v is a vacancy.", "lab_check": "This method missed its lab check, whose mark was a mean miss of 25%. On 36 shifts of a host's atom with one or two known bonds changed, r²SCAN's mean miss was 0.63 eV, or 56% of the measured shifts' mean size (59% in HSE06 and 52% in PBEsol). Of the 34 that were measured at 0.3 eV or more, it gave 33 the right sign and 1 almost no shift, but it gave the smaller shift of Si–H in silicon the wrong sign. All are lines of O, C, Si, Ge or As, so no metal's line was checked, and none was measured at a lone defect in a bulk crystal. They are of the same bond at a surface, at an interface or in a film, where its strain, screening and charge differ. Our shift was too large in 13 of the 14 where our defect was charged (mostly O–H), and too small in 15 of the 22 where it was neutral. On 6 shifts between two forms of a guest, mostly in heavily doped or implanted samples, r²SCAN's mean miss was 2.55 eV (89%), with every sign right. Most of that miss is from two shifts in SiO₂ between forms of opposite charge, which it made about 2.5 times too large.", "known_error": "In our tests in r²SCAN, a cell about twice as large moved 35 shifts at 16 charged defects by a mean 0.02 eV (1.5% of their mean size) and at most 0.08, and 12 shifts at 6 neutral ones by a mean 0.04 eV (6%) and at most 0.15, at a deep defect in silicon. A cutoff of 600 eV with harder PAW files for the light elements moved 20 shifts by a mean 0.01 eV (0.7%). Like atoms' core levels in the perfect cells differ by up to 0.04 eV, and mostly by under 0.01, so a shift of under 0.1 eV means little. Searching 61 defects again, with three times the random moves, found a lower state at 7 of their 183 stable charges (4%).", "notes": ["In our tests on a few gas molecules, the frozen core of this PAW file for Al put two Al 2p shifts a mean 0.15 eV (12%) off all-electron ΔSCF's in PySCF."], "lines": [{"line": "Al 2p", "atom": "Al1", "which": "the defect's own Al", "neighbours_in_r²SCAN": "6 O at 1.87 to 2.24 Å", "Bader_charge_in_r²SCAN_e": 2.53, "against": "the line of Al_Zr(-1) in the same crystal", "shift_eV": {"r²SCAN": -0.39, "HSE06": -0.41, "PBEsol": -0.37}, "agreement_between_methods": "The three methods agree on the sign. They span 0.04 eV, or 10% of their mean size.", "parts_in_r²SCAN_eV": {"initial_state": -0.42, "screening": 0.03}, "alignment_and_images_included_in_r²SCAN_eV": -0.22, "reference_sites_in_r²SCAN": [{"neighbours": "6 O at 1.86 to 2.14 Å", "Bader_charge_e": 2.53}]}, {"line": "Ga 2p", "atom": "Ga2", "which": "the defect's own Ga", "neighbours_in_r²SCAN": "5 O at 1.92 to 2.06 Å", "Bader_charge_in_r²SCAN_e": 1.96, "against": "the line of Ga_Zr(-1) in the same crystal", "shift_eV": {"r²SCAN": -0.12, "HSE06": -0.13, "PBEsol": -0.11}, "agreement_between_methods": "The three methods agree on the sign. They span 0.02 eV, or 17% of their mean size.", "parts_in_r²SCAN_eV": {"initial_state": -0.12, "screening": 0.0}, "alignment_and_images_included_in_r²SCAN_eV": -0.23, "reference_sites_in_r²SCAN": [{"neighbours": "6 O at 1.93 to 2.25 Å", "Bader_charge_e": 1.99}]}, {"line": "O 1s", "atom": "O4", "which": "the O whose bonds the defect changes most, or one of several such, which is on or near a site of its own, 1.9 Å from the nearest part of the defect", "neighbours_in_r²SCAN": "1 Al at 1.92 Å and 2 Zr at 2.13 to 2.17 Å", "Bader_charge_in_r²SCAN_e": -1.42, "against": "the line of O on the same kind of site in the perfect crystal", "shift_eV": {"r²SCAN": -0.89, "HSE06": -0.97, "PBEsol": -0.87}, "shift_from_the_mean_line_of_all_its_sites_eV": {"r²SCAN": -0.66, "HSE06": -0.72, "PBEsol": -0.65}, "agreement_between_methods": "The three methods agree on the sign. They span 0.10 eV, or 11% of their mean size.", "parts_in_r²SCAN_eV": {"initial_state": -0.95, "screening": 0.06}, "alignment_and_images_included_in_r²SCAN_eV": -0.48, "reference_sites_in_r²SCAN": [{"is_this_atom's": true, "share": 0.5, "neighbours": "4 Zr at 2.15 to 2.27 Å", "Bader_charge_e": -1.36, "shift_from_the_mean_eV": 0.22}, {"share": 0.5, "neighbours": "3 Zr at 2.05 to 2.16 Å", "Bader_charge_e": -1.3, "shift_from_the_mean_eV": -0.22}]}], "structure_in_r²SCAN": {"shape": "One Al lies on a 7-fold site of Zr, with 6 O at 1.87 to 2.24 Å. One Ga lies on a 7-fold site of Zr, with 5 O at 1.92 to 2.06 Å. Those two atoms are 4.11 Å apart.", "largest_force_eV_per_Å": 0.04, "triplet_above_the_closed_shell_at_this_structure_and_k_point_eV": 4.2, "nearest_and_most_shifted_atoms": {"columns": "atom, x, y and z (Å from the defect's middle), Bader charge (e), and initial-state shift (eV; Al 2p, Ga 2p, O 1s and Zr 3d) from its own site in the perfect crystal, or for one of the defect's own atoms from its reference", "rows": ["Al1 0.230 -1.499 -1.386 +2.53 -0.42", "Ga2 -0.230 1.499 1.386 +1.96 -0.12", "O3 -1.296 -0.427 -1.541 -1.40 -0.60", "O4 1.088 -0.455 -0.024 -1.42 -0.95", "O5 -0.700 -2.924 -0.498 -1.42 -0.57", "O6 -1.781 0.400 1.111 -1.29 -0.36", "O7 -1.186 2.966 2.184 -1.31 -0.31", "O8 -0.414 -2.185 -3.076 -1.39 -0.48", "O9 0.597 0.208 2.676 -1.34 -0.40", "O10 1.808 -2.573 -2.070 -1.44 -0.63", "O11 1.383 2.458 0.552 -1.36 -0.40", "O12 -0.878 2.192 -0.447 -1.29 -0.46", "O13 1.423 0.035 -2.491 -1.38 -0.51", "O14 1.206 2.737 3.252 -1.32 -0.77", "O15 1.701 -2.853 0.680 -1.30 -1.02", "Zr16 -2.115 -1.097 -3.418 +2.65 -0.37", "Zr17 2.111 -1.121 1.769 +2.66 -0.56", "Zr18 -0.035 -3.660 1.409 +2.65 -0.54"]}, "references": {"Al_Zr(-1)": "One Al lies on a 7-fold site of Zr, with 6 O at 1.86 to 2.14 Å.", "Ga_Zr(-1)": "One Ga lies on a 7-fold site of Zr, with 6 O at 1.93 to 2.25 Å."}, "primitive_cell_Å": ["5.1534 0.0000 -0.0098", "0.0000 5.2249 0.0000", "-0.8617 0.0000 5.2606"], "supercell_matrix": [[-1, -2, -1], [1, -2, 1], [-2, 1, 1]], "nearest_image_Å": 12.5}, "run_times": ["r²SCAN relaxation in VASP, with core levels and a triplet's single point, 3 runs (144 atoms): 1,116 to 1,175 s each on 16 vCPUs (AMD EPYC, Intel Xeon).", "r²SCAN relaxation of the perfect cell in VASP, with core levels (144 atoms): 244 s on 16 vCPUs (Intel Xeon).", "r²SCAN single point in VASP, and its Bader charges in critic2, 4 runs (144 atoms): 354 to 491 s each on 16 vCPUs (AMD EPYC).", "r²SCAN single points without a core hole and with each, in VASP, from a semilocal warm-up, 4 runs (144 atoms): 377 to 1,188 s each on 16 vCPUs (AMD EPYC, Intel Xeon).", "HSE06 single point without a core hole, in VASP, from a semilocal warm-up, 4 runs (144 atoms): 681 to 1,727 s each on 16 vCPUs (AMD EPYC, Intel Xeon).", "HSE06 single point with a core hole, in VASP, from a semilocal warm-up, 7 runs (144 atoms): 877 to 1,438 s each on 16 vCPUs (AMD EPYC).", "PBEsol single points without a core hole and with each, in VASP, from a semilocal warm-up, 4 runs (144 atoms): 273 to 526 s each on 16 vCPUs (AMD EPYC, Intel Xeon).", "PBEsol single point without a core hole, in VASP, from a semilocal warm-up (144 atoms): 203 s on 16 vCPUs (AMD EPYC)."]}